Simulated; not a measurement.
{"material": "Yb₃Si₅ on AlP(110)", "family": "semiconductors under one contact", "design": {"semiconductor": "AlP", "face": "(110)", "contact": "Yb3Si5"}, "name": "Yb₃Si₅ on AlP(110)", "semiconductor": "AlP", "semiconductor_face": "(110)", "contact": "Yb3Si5", "contact_structure": "AlB₂ type with ordered vacancies", "contact_space_group": "P-62m", "spin": "none, so any magnetic order is left out", "terminating_element": null, "segregated_element": null, "method": "Periodic cells of alternating semiconductor and contact, each with two interfaces and its own orientation of the contact, which takes the strain. The learned potential PET-MAD chose each cell's endings and arrangement. Our DFT code then relaxed all but the semiconductor's middle in r²SCAN (PAW, 480 eV). A barrier joins r²SCAN's Fermi level to the bulk's HSE06 band edges through the electrostatic potential in that middle, with spin–orbit coupling in the valence edge. It and the interface energy are means of the cell's two interfaces. The interface energy is against the bulk semiconductor and the strained contact, whose strain energy is r²SCAN's, at the chemical potentials given, which are in the middle of any range that is left free, and against the pure element for any added atoms. What any stress in that crystal adds to their difference is taken out. The comparison with measurements doesn't test that strain energy. The interface energy with no reservoir has each cell at the potentials that favour it least, of those that the two crystals allow. A relaxation has settled once its forces are under 0.12 eV/Å and the next step promises under 0.03 eV, or once they are under 0.35 eV/Å and two steps have gained under 0.03 eV.", "check_against_measurements": {"summary": "The calculated electron barriers were compared with 84 published values, for cleanly laid metals and a few silicides on 16 semiconductors, and their difference between two semiconductors under one contact was 0.42 eV off (root mean square), or 0.38 eV without two partly finished cases. Diamond, SiC, GaN and ZnO were then set aside, as their barriers had been 0.6 to 1.2 eV off in separate checks of changing the contact, and on the other eleven it was 0.30 eV off, against 0.58 eV for predicting none, with barriers that were 0.16 eV too low on average, and nearly 0.4 eV on ZnS, ZnTe and CdTe. The difference between two contacts on one III–V crystal was worse than predicting none, and so was that between two nitrides or other such compounds on Si or Ge. On Ge, counting a later comparison, six of the seven contacts that were calculated under 0.35 eV measure 0.49 to 0.60. The ordered alloys, InAs, GaSb, AlSb, AlP, BP, BAs, BeTe, CdSe, the polar faces of CdS, compound contacts on any of these but Si and Ge, hole barriers, interface energies and the effect of changing the face are unchecked.", "properties": {"electron barrier": {"bar": "missed, with an error in a change of 0.42 eV, against a bar of 0.40 and 1.50 for predicting no change, once two partly finished cases are counted", "least_change_taken_as_resolved": "0.45 eV"}}, "failed": {"a barrier's change between two contacts on one III–V crystal": "an error in a change of 0.22 eV, against a bar of 0.40 and 0.17 for predicting no change", "a barrier's change between two nitrides or other such compounds on Si or Ge": "an error in a change of 0.36 eV, against a bar of 0.40 and 0.26 for predicting no change"}}, "notes": ["every interface is clean and at 0 K; the search lets the outer 3 to 4 Å of each crystal mix, which for a reactive metal can take up most or all of the contact, as that may be only 11 Å thick", "the search is short and can miss the lowest arrangement, and the barriers have no image lowering or band bending", "the k-mesh is shifted to leave out the zone's centre, so states at a band's very edge aren't sampled; a negative barrier means that the Fermi level lies in the band, and its size is rough", "VASP supplied the band edges' small steps from the k-mesh to the true extrema, and the spin–orbit shift"], "caution": "Some of these results are doubtful; see the notes after them.", "electron_barrier_eV": 0.41, "hole_barrier_eV": 1.85, "hse06_band_gap_eV": 2.26, "interface_energy_J_per_m2": 0.26, "interface_energy_with_no_reservoir_J_per_m2": 1.07, "values_are": "means over the cells", "cells_without_a_result": 0, "barrier_standard_error_eV": 0.23, "barrier_standard_error_is": "from the difference between a cell's two interfaces", "chemical_potentials_against_the_elements_eV": {"Al": -0.75, "P": -0.75, "Yb": -0.79, "Si": -0.47}, "cells": [{"contact_face": "(11-20)", "contact_strains_percent": [-5.1, -6.0], "area_angstrom2": 84.7, "formula": "Al54P57Si40Yb32", "electron_barrier_eV": 0.41, "hole_barrier_eV": 1.85, "interface_energy_J_per_m2": 0.26, "rough_electron_barriers_at_the_semiconductors_upper_and_lower_faces_from_the_field_in_its_middle_eV": [0.64, 0.17], "k_mesh": [4, 2, 1], "largest_force_eV_per_angstrom": 0.133, "relaxation_settled": false, "thickest_mixed_layer_angstrom": 1.7, "contact_atoms": 72, "contact_atoms_over_3.6_angstrom_from_the_semiconductors": 55, "structure_from_the_learned_potential": {"lattice_angstrom": [[7.738, 0.0, 0.0], [0.0, 10.944, 0.0], [3.848, 4.058, 46.044]], "species": ["Si", "Si", "Si", "Si", "Si", "Si", "Si", "Si", "Si", "Yb", "Yb", "Yb", "Yb", "Si", "Yb", "P", "Yb", "Al", "P", "P", "P", "Al", "Yb", "P", "P", "Al", "Al", "Al", "P", "P", "Al", "Al", "Al", "Al", "P", "Al", "P", "P", "P", "Al", "P", "Al", "P", "Al", "P", "Al", "P", "Al", "P", "Al", "P", "Al", "P", "Al", "P", "Al", "P", "Al", "P", "Al", "P", "Al", "P", "Al", "P", "Al", "P", "Al", "P", "Al", "P", "Al", "P", "Al", "P", "Al", "P", "Al", "P", "Al", "P", "Al", "P", "Al", "P", "Al", "P", "Al", "P", "Al", "P", "Al", "P", "Al", "P", "P", "P", "P", "P", "Al", "Al", "Al", "Al", "Al", "P", "Al", "Al", "Al", "P", "P", "P", "P", "Al", "P", "Al", "Al", "P", "P", "Al", "Al", "Al", "Al", "Al", "P", "P", "P", "Yb", "P", "Yb", "Yb", "P", "Yb", "Yb", "Yb", "Yb", "Si", "Si", "Si", "Si", "Si", "Si", "Si", "Si", "Si", "Si", "Yb", "Yb", "Yb", "Yb", "Yb", "Yb", "Si", "Si", "Si", "Si", "Si", "Si", "Si", "Si", "Si", "Si", "Yb", "Yb", "Yb", "Yb", "Yb", "Yb", "Si", "Si", "Si", "Si", "Si", "Si", "Si", "Si", "Si", "Si", "Yb", "Yb", "Yb", "Yb", "Yb", "Yb"], "cartesian_positions_angstrom": [[4.016, 3.428, -16.496], [3.989, 10.432, -16.56], [0.134, 10.368, -16.425], [0.107, 8.121, -15.726], [3.969, 8.181, -15.751], [4.008, 1.434, -15.183], [0.093, 1.437, -15.102], [2.059, 7.028, -14.967], [5.878, 6.997, -14.955], [1.872, 3.926, -14.413], [5.914, 3.799, -14.152], [5.874, 10.101, -14.146], [2.077, 10.25, -14.048], [7.603, 1.237, -12.741], [0.066, 7.294, -12.542], [3.728, 3.447, -12.276], [3.934, 7.223, -12.319], [5.049, 1.364, -12.043], [0.086, 10.057, -11.925], [4.0, 10.182, -11.922], [0.244, 4.539, -11.85], [1.597, 2.594, -11.521], [5.654, 3.975, -10.373], [2.011, 7.182, -9.867], [5.868, 6.903, -9.868], [7.734, 10.92, -9.736], [0.299, 5.626, -9.691], [3.803, 10.898, -9.704], [5.762, 1.285, -9.582], [1.895, 1.371, -9.553], [3.828, 6.066, -9.028], [5.817, 8.203, -7.804], [1.921, 8.263, -7.74], [1.91, 2.755, -7.696], [7.736, 4.151, -7.806], [5.844, 2.653, -7.633], [7.721, 9.576, -7.78], [3.893, 4.104, -7.748], [3.872, 9.561, -7.754], [0.021, -0.029, -5.808], [5.805, 6.852, -5.844], [-0.011, 5.479, -5.8], [5.816, 1.324, -5.752], [3.862, -0.021, -5.804], [1.932, 6.834, -5.844], [3.881, 5.484, -5.763], [1.941, 1.367, -5.799], [1.935, 2.736, -3.869], [0.0, 9.576, -3.869], [1.935, 8.208, -3.869], [0.0, 4.104, -3.869], [5.804, 2.736, -3.869], [3.869, 9.576, -3.869], [5.804, 8.208, -3.869], [3.869, 4.104, -3.869], [3.869, 5.472, -1.935], [1.935, 1.368, -1.935], [3.869, 10.944, -1.935], [1.935, 6.84, -1.935], [0.0, 5.472, -1.935], [5.804, 1.368, -1.935], [0.0, 10.944, -1.935], [5.804, 6.84, -1.935], [5.804, 8.208, 0.0], [3.869, 4.104, 0.0], [5.804, 2.736, 0.0], [3.869, 9.576, 0.0], [1.935, 8.208, 0.0], [0.0, 4.104, 0.0], [1.935, 2.736, 0.0], [0.0, 9.576, 0.0], [0.0, 0.0, 1.935], [5.804, 6.84, 1.935], [0.0, 5.472, 1.935], [5.804, 1.368, 1.935], [3.869, 0.0, 1.935], [1.935, 6.84, 1.935], [3.869, 5.472, 1.935], [1.935, 1.368, 1.935], [1.935, 2.736, 3.869], [0.0, 9.576, 3.869], [1.935, 8.208, 3.869], [0.0, 4.104, 3.869], [5.804, 2.736, 3.869], [3.869, 9.576, 3.869], [5.804, 8.208, 3.869], [3.869, 4.104, 3.869], [3.858, 5.468, 5.805], [1.935, 1.357, 5.804], [3.863, -0.007, 5.8], [1.929, 6.845, 5.826], [0.001, 5.473, 5.786], [5.798, 1.36, 5.811], [-0.001, -0.001, 5.809], [5.801, 6.829, 5.783], [0.003, 4.065, 7.697], [3.85, 4.087, 7.75], [3.855, 9.568, 7.745], [0.001, 9.596, 7.779], [5.805, 8.23, 7.675], [1.932, 2.705, 7.738], [5.789, 2.722, 7.742], [1.921, 8.204, 7.769], [0.017, 5.438, 9.595], [5.814, 6.799, 9.54], [3.854, 5.478, 9.662], [3.846, 10.916, 9.686], [7.715, 10.94, 9.744], [5.768, 1.348, 9.694], [1.932, 1.368, 9.72], [1.918, 6.857, 9.748], [-0.0, 3.998, 11.531], [5.762, 8.003, 11.547], [3.871, 9.55, 11.638], [5.754, 2.723, 11.603], [2.039, 2.771, 11.624], [3.919, 4.232, 11.711], [7.676, 9.6, 11.745], [1.888, 8.202, 11.739], [7.382, 5.927, 12.778], [4.237, 6.313, 13.085], [3.973, 10.893, 13.585], [0.082, 0.181, 13.642], [2.076, 1.5, 13.662], [5.821, 1.512, 13.674], [1.785, 6.748, 13.68], [7.011, 8.351, 14.522], [5.917, 5.552, 14.626], [3.96, 3.443, 14.92], [0.083, 3.394, 15.017], [4.142, 9.104, 15.278], [1.987, 11.027, 16.367], [5.988, 0.313, 16.452], [2.151, 6.858, 16.614], [6.088, 6.357, 17.251], [2.028, 3.654, 17.615], [7.802, 8.979, 17.7], [5.965, 3.481, 17.864], [3.968, 2.247, 17.753], [4.176, 9.096, 17.589], [0.165, 2.154, 17.883], [0.147, 11.019, 19.013], [3.975, 11.087, 18.741], [3.965, 7.225, 18.914], [0.179, 7.266, 19.311], [5.803, 9.156, 20.227], [2.222, 9.16, 20.207], [5.843, 5.554, 20.626], [2.137, 5.42, 20.335], [5.856, 1.84, 20.422], [2.147, 1.838, 20.382], [0.148, 3.645, 21.61], [3.97, 3.703, 21.862], [0.145, 10.737, 21.542], [3.998, 10.75, 21.886], [0.177, 7.694, 21.767], [4.006, 8.652, 22.989], [0.212, 5.609, 22.775], [3.98, 5.66, 23.159], [0.147, 1.724, 22.86], [3.987, 1.751, 23.045], [6.022, 3.733, 24.12], [1.986, 3.731, 24.165], [6.02, 10.749, 24.149], [1.986, 10.728, 24.144], [6.109, 7.099, 24.56], [1.918, 7.105, 24.615], [0.133, 9.024, 25.791], [4.017, 9.024, 25.44], [0.106, 4.908, 26.326], [4.017, 5.178, 25.845], [0.133, 1.888, 25.31], [4.001, 1.968, 25.352], [0.162, 11.072, 26.77], [3.991, 11.005, 26.594], [0.123, 7.17, 27.166], [4.011, 7.297, 26.926], [5.911, 9.433, 28.257], [2.158, 9.4, 28.359], [5.789, 5.557, 28.534], [2.182, 5.543, 28.492], [5.91, 2.173, 27.67], [2.078, 2.157, 27.695]]}, "structure_relaxed_in_r2scan": {"lattice_angstrom": [[7.738, 0.0, 0.0], [0.0, 10.944, 0.0], [3.868, 3.889, 44.846]], "species": ["Si", "Si", "Si", "Si", "Si", "Si", "Si", "Si", "Si", "Yb", "Yb", "Yb", "Yb", "Si", "Yb", "P", "Yb", "Al", "P", "P", "P", "Al", "Yb", "P", "P", "Al", "Al", "Al", "P", "P", "Al", "Al", "Al", "Al", "P", "Al", "P", "P", "P", "Al", "P", "Al", "P", "Al", "P", "Al", "P", "Al", "P", "Al", "P", "Al", "P", "Al", "P", "Al", "P", "Al", "P", "Al", "P", "Al", "P", "Al", "P", "Al", "P", "Al", "P", "Al", "P", "Al", "P", "Al", "P", "Al", "P", "Al", "P", "Al", "P", "Al", "P", "Al", "P", "Al", "P", "Al", "P", "Al", "P", "Al", "P", "Al", "P", "P", "P", "P", "P", "Al", "Al", "Al", "Al", "Al", "P", "Al", "Al", "Al", "P", "P", "P", "P", "Al", "P", "Al", "Al", "P", "P", "Al", "Al", "Al", "Al", "Al", "P", "P", "P", "Yb", "P", "Yb", "Yb", "P", "Yb", "Yb", "Yb", "Yb", "Si", "Si", "Si", "Si", "Si", "Si", "Si", "Si", "Si", "Si", "Yb", "Yb", "Yb", "Yb", "Yb", "Yb", "Si", "Si", "Si", "Si", "Si", "Si", "Si", "Si", "Si", "Si", "Yb", "Yb", "Yb", "Yb", "Yb", "Yb", "Si", "Si", "Si", "Si", "Si", "Si", "Si", "Si", "Si", "Si", "Yb", "Yb", "Yb", "Yb", "Yb", "Yb"], "cartesian_positions_angstrom": [[4.036, 3.567, -16.146], [3.993, 10.587, -16.169], [0.128, 10.6, -16.176], [0.133, 8.383, -15.354], [3.99, 8.364, -15.334], [4.05, 1.63, -14.793], [0.121, 1.722, -14.94], [2.06, 7.13, -14.708], [5.937, 7.129, -14.699], [2.032, 3.96, -14.094], [5.936, 3.808, -13.921], [5.923, 10.323, -13.983], [2.029, 10.463, -13.917], [7.629, 1.38, -12.611], [0.113, 7.407, -12.388], [3.79, 3.864, -11.846], [4.024, 7.546, -12.273], [4.927, 1.532, -12.072], [0.069, 10.136, -11.912], [3.953, 10.336, -11.91], [0.27, 4.63, -11.937], [1.622, 2.706, -11.392], [6.042, 3.759, -10.36], [2.081, 7.106, -9.939], [5.812, 6.78, -9.938], [7.693, 10.919, -9.701], [0.26, 5.704, -9.744], [3.756, 10.913, -9.659], [5.708, 1.251, -9.514], [1.853, 1.376, -9.486], [3.729, 5.446, -9.75], [5.782, 8.096, -7.9], [1.962, 8.177, -7.802], [1.911, 2.77, -7.657], [7.718, 4.163, -7.836], [5.78, 2.667, -7.618], [7.721, 9.479, -7.812], [3.875, 4.116, -7.77], [3.876, 9.519, -7.759], [0.015, -0.075, -5.857], [5.793, 6.859, -5.847], [-0.028, 5.48, -5.824], [5.822, 1.312, -5.745], [3.864, -0.038, -5.83], [1.923, 6.829, -5.837], [3.874, 5.486, -5.809], [1.928, 1.345, -5.781], [1.935, 2.736, -3.869], [0.0, 9.576, -3.869], [1.935, 8.208, -3.869], [0.0, 4.104, -3.869], [5.804, 2.736, -3.869], [3.869, 9.576, -3.869], [5.804, 8.208, -3.869], [3.869, 4.104, -3.869], [3.869, 5.472, -1.935], [1.935, 1.368, -1.935], [3.869, 10.944, -1.935], [1.935, 6.84, -1.935], [0.0, 5.472, -1.935], [5.804, 1.368, -1.935], [0.0, 10.944, -1.935], [5.804, 6.84, -1.935], [5.804, 8.208, 0.0], [3.869, 4.104, 0.0], [5.804, 2.736, 0.0], [3.869, 9.576, 0.0], [1.935, 8.208, 0.0], [0.0, 4.104, 0.0], [1.935, 2.736, 0.0], [0.0, 9.576, 0.0], [0.0, 0.0, 1.935], [5.804, 6.84, 1.935], [0.0, 5.472, 1.935], [5.804, 1.368, 1.935], [3.869, 0.0, 1.935], [1.935, 6.84, 1.935], [3.869, 5.472, 1.935], [1.935, 1.368, 1.935], [1.935, 2.736, 3.869], [0.0, 9.576, 3.869], [1.935, 8.208, 3.869], [0.0, 4.104, 3.869], [5.804, 2.736, 3.869], [3.869, 9.576, 3.869], [5.804, 8.208, 3.869], [3.869, 4.104, 3.869], [3.856, 5.466, 5.848], [1.927, 1.372, 5.836], [3.859, -0.011, 5.847], [1.926, 6.862, 5.857], [-0.004, 5.473, 5.827], [5.795, 1.375, 5.842], [-0.006, -0.011, 5.86], [5.796, 6.849, 5.82], [-0.01, 4.099, 7.768], [3.844, 4.105, 7.816], [3.852, 9.583, 7.816], [-0.009, 9.604, 7.855], [5.797, 8.219, 7.775], [1.916, 2.713, 7.813], [5.786, 2.725, 7.82], [1.916, 8.203, 7.854], [0.005, 5.46, 9.716], [5.801, 6.832, 9.685], [3.85, 5.487, 9.77], [3.831, 10.936, 9.79], [7.701, 10.928, 9.876], [5.766, 1.364, 9.794], [1.91, 1.376, 9.802], [1.911, 6.884, 9.862], [0.022, 4.003, 11.63], [5.695, 8.012, 11.743], [3.852, 9.624, 11.766], [5.763, 2.74, 11.736], [2.039, 2.746, 11.76], [3.91, 4.225, 11.808], [7.653, 9.614, 11.914], [1.895, 8.222, 11.912], [7.5, 5.905, 12.953], [4.222, 6.271, 13.247], [3.959, 10.954, 13.748], [0.079, 0.167, 13.872], [2.063, 1.556, 13.855], [5.832, 1.555, 13.832], [1.835, 6.754, 13.86], [7.01, 8.288, 14.549], [5.972, 5.533, 14.755], [4.04, 3.41, 15.072], [0.047, 3.349, 15.132], [4.207, 9.179, 15.432], [2.034, 11.046, 16.542], [5.996, 0.21, 16.592], [2.162, 6.954, 16.727], [6.017, 6.423, 17.292], [2.075, 3.648, 17.666], [7.849, 8.945, 17.648], [5.955, 3.514, 17.842], [3.999, 2.179, 17.771], [4.083, 9.093, 17.718], [0.166, 2.152, 17.809], [0.154, 11.034, 18.962], [4.018, 11.098, 18.957], [3.961, 7.185, 18.987], [0.198, 7.19, 19.235], [5.922, 9.131, 20.06], [2.13, 9.138, 20.04], [5.906, 5.658, 20.609], [2.102, 5.51, 20.398], [5.963, 1.897, 20.313], [2.069, 1.922, 20.266], [0.134, 3.724, 21.427], [4.019, 3.726, 21.465], [0.157, 10.718, 21.397], [4.018, 10.83, 21.374], [0.198, 7.692, 21.658], [4.034, 8.75, 22.461], [0.17, 5.587, 22.787], [4.001, 5.575, 22.881], [0.154, 1.754, 22.615], [4.008, 1.782, 22.666], [5.958, 3.65, 23.72], [2.072, 3.646, 23.724], [5.965, 10.895, 23.764], [2.07, 10.879, 23.754], [5.974, 7.218, 24.056], [2.069, 7.232, 24.051], [0.148, 9.084, 24.973], [4.025, 9.093, 24.859], [0.152, 5.153, 25.268], [4.014, 5.17, 25.284], [0.147, 1.991, 24.986], [4.012, 2.034, 25.024], [0.151, 11.003, 26.209], [4.011, 10.988, 26.151], [0.154, 7.233, 26.33], [4.017, 7.286, 26.329], [5.947, 9.245, 27.39], [2.104, 9.246, 27.433], [5.939, 5.469, 27.608], [2.082, 5.453, 27.578], [5.934, 1.877, 27.271], [2.076, 1.87, 27.265]]}}], "notes_on_the_results": {"notes": ["the relaxation of cell 1 stopped before it had settled, so those values aren't a fully relaxed interface's", "in its cell the two crystals have mixed, so the interface isn't abrupt: the barrier there is that of the mixed layer found, and not of the contact's own crystal and face, and the interface energy includes the heat of that reaction, as far as this thin cell and short search let it go", "the search could add or remove atoms at the chemical potentials given, as if from a reservoir, and the interface energy includes what that gained; had the two crystals been their only source, with pure elements left over, the same cells would give 1.07 J/m², or less if those elements reacted in turn", "the learned potential has this contact's own cell up to 6% from r²SCAN's, so its choice of cells is less sure"]}, "run_times": ["structure search with the learned potential PET-MAD (183 atoms): 825 s on 16 vCPUs (AMD EPYC).", "r²SCAN relaxation in our DFT code (183 atoms): 4,281 s on 16 vCPUs (AMD EPYC).", "r²SCAN single point in our DFT code (183 atoms): 2,275 s on 16 vCPUs (AMD EPYC).", "r²SCAN relaxation of the bulk contact, strained and unstrained, in our DFT code (8 atoms): 88 s on 4 vCPUs (AMD EPYC)."]}